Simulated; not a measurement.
{"formula": "Cu6Au8Ga", "space_group": "R-3", "property": "electric field gradients and quadrupole couplings", "method": {"name": "r²SCAN", "program": "dft", "known_error": "These runs use's own PAW data, which differ from the ground state's."}, "notes": ["The gradients are for atoms at rest. Vzz is the tensor's principal value of largest size. A coupling is the size of eQVzz/h, for the isotope's tabulated quadrupole moment Q (Stone, IAEA, INDC(NDS)-0833, 2021). A site's number counts its element's sites in the structure's order.", "Spin–orbit coupling is left out, which can move the gradients at and beside Au. In our tests it moved some heavy elements' by next to nothing, and Bi's in Bi₂Se₃ by over half."], "caution": "Some of these results are doubtful; see the notes after them.", "structure": {"cell": {"a": 7.314, "c": 15.728}, "sites": [["Cu", "18f", -0.0002, 0.3205, 0.9497], ["Au", "6c", 0, 0, 0.3345], ["Au", "18f", 0.006, 0.6752, 0.2163], ["Ga", "3a", 0, 0, 0]], "relaxed_in": "r²SCAN", "starting_structure": "a calculated one from the Alexandria database"}, "values": {"sites": {"Cu": {"Vzz_1e21_V_per_m2": 2.46, "asymmetry": 0.16, "isotope": "63Cu", "quadrupole_coupling_size_MHz": 13.1, "highest_NQR_line_MHz": 6.58}, "Au1": {"Vzz_1e21_V_per_m2": 11.8, "asymmetry": 0.0, "Vzz_axis": "along c", "isotope": "197Au", "quadrupole_coupling_size_MHz": 155, "highest_NQR_line_MHz": 77.7}, "Au2": {"Vzz_1e21_V_per_m2": -7.2, "asymmetry": 0.24, "Vzz_axis": "along c (towards a neighbouring Cu)", "isotope": "197Au", "quadrupole_coupling_size_MHz": 95.3, "highest_NQR_line_MHz": 48.1}, "Ga": {"Vzz_1e21_V_per_m2": 10.3, "asymmetry": 0.0, "isotope": "69Ga", "quadrupole_coupling_size_MHz": 42.7, "highest_NQR_line_MHz": 21.3}}}, "ground_state": {"method": "r²SCAN", "program": "dft", "energy_above_hull_meV_per_atom": 90, "magnetic_order": "none"}, "notes_on_the_results": {"notes": ["By Löwdin's projections in the DFT code, Au1's d orbitals hold 9.78 electrons, and dxy + dx²−y² − (dxz + dyz)/2 − dz² is −0.05, with z along the axis of Vzz; Au2's d orbitals hold 9.76 electrons, and dxy + dx²−y² − (dxz + dyz)/2 − dz² is +0.02, with z along the axis of Vzz. These counts move charge from anions to cations, so they compare only between sites with like neighbours, and to about 0.03 electron. A positive imbalance makes Vzz more positive, but uneven p orbitals, which aren't counted, often outweigh it.", "The gradient at Au1 and Au2 is less sure than the known error says. Those of linear gold(I) were 11 to 38% too small, and those of square-planar gold(III) up to 1.9 mm/s off, most of all where the measured one is near zero.", "At Cu and Ga, a coarser mesh of k-points may change the gradient by up to a quarter, or by 0.04 × 10²¹ V/m² where it is small."]}, "run_times": {"this_property": ["r²SCAN single point with electric field gradients (15 atoms, 784 k-points): 35 s on 16 vCPUs (Intel Xeon).", "r²SCAN single point with electric field gradients on a coarser k-mesh as a check (15 atoms, 448 k-points): 72 s on 4 vCPUs (Intel Xeon).", "r²SCAN single point (15 atoms, 448 k-points): 15 s on 16 vCPUs (AMD EPYC).", "Together these used 18 vCPU-minutes."]}}